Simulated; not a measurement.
{"formula": "Ta2VPd8", "space_group": "C2/m", "property": "altermagnetism and spin splitting", "method": {"name": "r²SCAN", "program": "dft", "known_error": "Its classing of a given order agreed with a second analysis for all 137 antiferromagnets in our tests, so it is as sure as the calculated order and structure."}, "notes": ["The values leave out spin–orbit coupling.", "The remaining notes are on the crystal's structure and ground state.", "r²SCAN can give a metal moments that are too large, or that the real one lacks, and can choose the wrong order."], "structure": {"cell": {"a": 13.981, "b": 3.976, "c": 6.404, "beta": 108.61}, "sites": [["Ta", "4i", 0.2806, 0, 0.3407], ["V", "2a", 0, 0, 0], ["Pd", "4i", 0.0988, 0, 0.4467], ["Pd", "4i", 0.1786, 0, 0.9107], ["Pd", "4i", 0.3556, 0, 0.8029], ["Pd", "4i", 0.4576, 0, 0.2673]], "relaxed_in": "r²SCAN", "starting_structure": "a calculated one from the Alexandria database"}, "values": {"is_altermagnet": false, "largest_spin_moment_within_a_sphere_μB": 1.98}, "ground_state": {"method": "r²SCAN", "program": "dft", "energy_above_hull_meV_per_atom": 83, "magnetic_order": "antiferromagnetic"}, "notes_on_the_results": {"notes": ["In the calculated order, spins are opposed in all of the V–V pairs at 3.98 Å. The real crystal's pattern can be another.", "It isn't an altermagnet, since a translation takes one spin's atoms to the other's, which makes the two spins' bands the same at every k-point. None of the orders that were searched is one."]}}